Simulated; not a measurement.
{"material": "amorphous Zr₆₇Ni₂₆Al₇", "family": "amorphous metals", "design": {"base": "Zr", "second": "Al", "second_percent": 7, "third": "Ni", "third_percent": 26, "fourth": null, "fourth_percent": 0}, "nominal_atomic_percent": {"Al": 7.0, "Ni": 26.0, "Zr": 67.0}, "method": "One cell of this glass, which learned potentials quenched from the melt and DFT then relaxed. One cell's values scatter about the glass's. So fast a quench leaves more disorder than a real glass has, and the composition may really crystallise or unmix. VASP then calculated the cells in r²SCAN at one k-point, without spin. A cell counts as relaxed if no force is over 0.15 eV/Å. For the moduli, our DFT code relaxed the atoms of this cell further, to a tolerance of 0.01 eV/Å, in r²SCAN at one k-point, at VASP's volume and with spin treated as in VASP. Atoms moved by up to 0.25 Å, so the moduli are of a slightly different structure from the other values'. Our DFT code then relaxed the atoms again under each of six strains, at ±1%. A cell gives no moduli if an atom then moves by over 0.15 Å. One k-point is coarse for a metal, so a finer mesh could move the moduli either way. The moduli are Voigt's averages, an upper bound. Neighbours are counted within the mean of their solid-angle shells, and their means are over the atoms. The mean bond length averages each kind of bond's median. The formation energy is from the elements' crystals and molecules, whose runs had their own cutoff and k-meshes, with no correction.", "check_against_measurements": {"summary": "Against measurements on amorphous metals, this method's mean error, and its root-mean-square error in a change, were: density 3% high and 9% (31 cases); Young's modulus 9% low and 17% (58 cases, and 2 with no value). Over amorphous materials of all sorts, they were 1% high and 2% for 50 bond lengths, and 1% high and 13% for 53 coordination numbers. No formation energy or thermal conductivity was compared. Magnetisations were compared almost only for alloys rich in Fe, Co and Ni. The spins start parallel, so a dilute alloy can keep a moment here and really be no ferromagnet, as Co₄₅Y₅₅ did, with 0.12 T. Moduli for which DFT relaxed the atoms under strain, as here, weren't compared with measurements. In those that were, a learned potential proposed how the atoms shift, which relaxes them less fully, and so gives stiffer values. So this record's method is probably further below measured moduli, on average, than that comparison shows.", "properties": {"density": {"bar": "missed, with an error in a change of 9%, against a bar of 5.5% and 80% for predicting no change", "least_change_taken_as_resolved": "10%"}, "Young's modulus": {"bar": "unchecked", "least_change_taken_as_resolved": "22%"}}}, "atoms_in_the_cell": {"Al": 8, "Ni": 26, "Zr": 68}, "density_g_per_cm3": 6.735, "youngs_modulus_gpa": 63.408, "mean_coordination": 12.471, "mean_bond_length_angstrom": 3.024, "formation_energy_ev_per_atom": -0.19, "bulk_modulus_gpa": 107.167, "shear_modulus_gpa": 22.623, "failures": [], "structure_from_the_learned_potential": {"cubic_cell_side_angstrom": 12.509, "positions_angstrom": {"Al": [[7.973, 6.979, 1.813], [5.453, 10.264, 8.137], [4.566, 3.513, 4.746], [11.114, 3.85, 0.243], [7.216, 3.817, 6.569], [9.46, 4.794, 5.641], [4.987, 10.428, 2.912], [6.238, 10.978, 5.26]], "Ni": [[4.15, 5.599, 12.047], [5.111, 0.09, 7.022], [2.938, 1.786, 1.5], [0.715, 4.931, 9.167], [0.372, 9.068, 1.055], [11.126, 9.322, 6.031], [5.797, 7.628, 12.203], [1.685, 11.524, 4.445], [9.388, 8.192, 9.209], [8.923, 3.479, 8.612], [2.318, 2.936, 3.926], [10.315, 12.005, 10.875], [7.413, 6.511, 6.011], [8.554, 3.595, 1.405], [11.068, 2.482, 2.246], [6.754, 2.18, 11.891], [7.187, 12.175, 11.988], [9.978, 6.878, 6.983], [6.937, 1.885, 7.964], [0.624, 9.882, 9.493], [3.637, 7.853, 11.155], [9.197, 11.014, 0.261], [4.022, 9.349, 0.847], [9.384, 5.714, 0.327], [12.238, 1.366, 7.688], [2.834, 0.233, 11.543]], "Zr": [[10.274, 12.272, 2.754], [2.984, 8.899, 8.647], [1.158, 7.225, 10.552], [7.665, 11.958, 7.446], [5.636, 0.584, 9.956], [6.187, 3.955, 9.576], [11.474, 3.984, 7.697], [4.905, 10.099, 10.951], [11.489, 0.063, 5.527], [11.885, 11.426, 0.523], [2.593, 9.003, 3.232], [3.521, 10.873, 5.93], [6.904, 9.687, 0.828], [9.292, 1.269, 0.391], [2.333, 11.513, 1.621], [8.74, 3.882, 11.161], [11.013, 9.295, 10.994], [8.911, 2.355, 3.786], [8.59, 1.023, 9.852], [11.762, 6.765, 0.427], [2.042, 6.427, 7.428], [6.268, 2.393, 2.084], [6.548, 1.4, 5.205], [10.912, 5.815, 10.221], [3.472, 5.191, 9.628], [3.868, 4.238, 2.011], [1.38, 8.539, 5.622], [5.759, 7.458, 9.397], [4.974, 12.412, 0.613], [0.698, 1.006, 3.077], [1.321, 4.482, 11.748], [6.445, 4.99, 0.304], [4.041, 2.754, 11.756], [4.425, 2.51, 7.586], [3.987, 0.732, 3.674], [11.855, 8.056, 8.171], [0.705, 10.896, 7.177], [1.975, 3.816, 6.381], [8.027, 8.877, 7.05], [11.252, 2.421, 10.239], [4.711, 8.17, 5.72], [2.415, 6.947, 0.934], [9.895, 9.124, 1.757], [0.137, 12.311, 9.95], [9.12, 10.805, 4.945], [12.18, 10.245, 3.563], [7.979, 10.383, 10.163], [5.072, 7.251, 2.261], [7.128, 8.599, 3.914], [8.299, 7.441, 11.425], [11.814, 3.028, 4.839], [1.939, 9.985, 11.632], [1.938, 1.03, 6.283], [10.34, 11.089, 8.171], [8.256, 5.902, 8.42], [6.925, 5.121, 3.838], [0.046, 7.282, 3.114], [12.186, 5.987, 5.613], [9.742, 7.61, 4.535], [0.781, 4.229, 2.302], [1.796, 2.409, 9.435], [2.77, 5.997, 4.273], [3.087, 11.96, 9.01], [7.316, 12.135, 2.635], [9.496, 1.824, 6.832], [0.778, 1.649, 12.508], [10.204, 5.088, 2.778], [5.033, 5.542, 6.885]]}}, "structure_relaxed_by_dft": {"cubic_cell_side_angstrom": 12.512, "positions_angstrom": {"Al": [[7.963, 6.993, 1.79], [5.446, 10.258, 8.174], [4.617, 3.514, 4.763], [11.144, 3.806, 0.276], [7.186, 3.813, 6.535], [9.455, 4.778, 5.682], [4.981, 10.473, 2.918], [6.263, 10.892, 5.302]], "Ni": [[4.156, 5.576, 12.061], [5.098, 0.072, 7.07], [2.815, 1.871, 1.447], [0.753, 4.761, 9.24], [0.357, 9.014, 1.088], [11.156, 9.357, 5.964], [5.849, 7.698, 12.158], [1.704, 11.558, 4.378], [9.334, 8.232, 9.188], [8.977, 3.493, 8.61], [2.312, 2.966, 3.959], [10.409, 12.101, 10.954], [7.407, 6.448, 6.006], [8.558, 3.561, 1.387], [11.075, 2.415, 2.29], [6.786, 2.192, 11.997], [7.233, 12.183, 11.989], [9.976, 6.861, 6.994], [6.962, 1.977, 8.047], [0.674, 9.887, 9.36], [3.636, 7.849, 11.193], [9.216, 10.926, 0.192], [4.02, 9.369, 0.854], [9.436, 5.711, 0.32], [12.217, 1.169, 7.694], [2.849, 0.214, 11.485]], "Zr": [[10.227, 12.213, 2.678], [2.995, 8.86, 8.681], [1.122, 7.214, 10.6], [7.621, 11.973, 7.534], [5.684, 0.611, 10.014], [6.175, 4.032, 9.613], [11.556, 3.862, 7.652], [4.828, 10.144, 11.03], [11.442, 0.241, 5.365], [11.922, 11.348, 0.582], [2.547, 9.072, 3.211], [3.55, 10.942, 5.887], [6.908, 9.71, 0.838], [9.293, 1.233, 0.375], [2.389, 11.584, 1.488], [8.783, 3.879, 11.145], [10.977, 9.33, 10.976], [8.965, 2.305, 3.8], [8.658, 0.964, 9.827], [11.83, 6.76, 0.389], [1.846, 6.405, 7.62], [6.27, 2.466, 2.156], [6.559, 1.315, 5.246], [10.949, 5.848, 10.126], [3.461, 5.222, 9.662], [3.888, 4.224, 2.009], [1.408, 8.485, 5.682], [5.758, 7.431, 9.437], [5.065, 12.46, 0.64], [0.702, 1.011, 3.05], [1.367, 4.451, 11.783], [6.462, 4.975, 0.245], [4.079, 2.705, 11.785], [4.488, 2.497, 7.576], [3.954, 0.795, 3.638], [11.783, 8.152, 8.162], [0.672, 10.956, 7.031], [2.055, 3.918, 6.37], [7.991, 8.868, 7.024], [11.269, 2.374, 10.234], [4.64, 8.264, 5.857], [2.453, 6.926, 0.964], [9.93, 9.088, 1.741], [0.16, 12.232, 9.934], [9.097, 10.9, 4.985], [12.168, 10.258, 3.629], [7.928, 10.392, 10.174], [5.088, 7.231, 2.149], [7.031, 8.512, 3.952], [8.333, 7.415, 11.413], [11.884, 3.147, 4.761], [1.862, 9.937, 11.627], [1.92, 1.056, 6.306], [10.309, 11.117, 8.143], [8.266, 5.877, 8.409], [6.942, 5.12, 3.816], [12.491, 7.252, 3.093], [12.112, 6.026, 5.632], [9.717, 7.673, 4.578], [0.818, 4.269, 2.286], [1.834, 2.369, 9.429], [2.82, 6.019, 4.228], [3.076, 11.937, 9.009], [7.262, 12.205, 2.652], [9.484, 1.765, 6.867], [0.725, 1.597, 12.466], [10.125, 5.133, 2.765], [4.995, 5.597, 6.925]]}}, "run_times": ["tight r²SCAN relaxation in our DFT code, 6 runs (98 to 102 atoms): 45 to 213 s each on 16 vCPUs (AMD EPYC, Intel Xeon).", "r²SCAN relaxations in our DFT code at a strain of each sign, 36 runs (98 to 102 atoms): 78 to 356 s each on 16 vCPUs (AMD EPYC, Intel Xeon)."]}